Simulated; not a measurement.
{"formula": "ZnTa4Te4Se4", "space_group": "F-43m", "property": "orbital make-up of the electronic states", "method": {"name": "r²SCAN+rVV10, with Löwdin's projections of the states", "program": "our DFT code", "known_error": "In our tests on 61 crystals, our DFT code and VASP agreed within 0.05 eV on a centre and 1 point on a share nine times in ten, but another choice of orbitals often changes a share by 10 to 60% of itself, and typically moves a centre by 0.1 eV, or by 0.3 for an early metal's d and 0.7 for a metal's p."}, "notes": ["Our DFT code projects the states on free atoms' orbitals, made orthogonal by Löwdin's method, and our own script averages over energy, so counts and shares are approximate.", "A shell's centre is the mean energy of the middle 80% of its filled states, over all its element's atoms, and its marks are the means around their 10% and 90% points. Its count includes its share of the bonds, so a formally empty shell has one too.", "In our tests against measurement (in arXiv:1505.05245 and arXiv:2007.11150), r²SCAN put the d states of Zn and Cd 1.6 to 3.2 eV too high.", "Energies are from the valence-band top, and states are counted down to −17 eV. A shell may have gaps between its marks, so its centre is a mean and needn't be a level. Weight in a distant band can pull a mark far out, and the centre too.", "The shares of the highest filled and the lowest empty state are means over any states that are degenerate with them. Those within 0.3 eV can differ, since a flatter band nearby can outweigh that state.", "The rest of the states lies in shells that aren't named, such as most elements' outer s, or in no orbital, as between the atoms. Most metals' empty p shells aren't projected on, so their neighbours' counts and shares take in part of that weight.", "These states are calculated without spin–orbit coupling, which would split Se 4p, Ta 5d and Te 5p.", "The remaining notes are on the crystal's structure and ground state.", "With spin–orbit coupling a gap in r²SCAN+rVV10 is usually too narrow, so it needn't be nearer the real one than the gap without."], "caution": "The crystal's structure or ground state is in some doubt; see the notes after the results.", "structure": {"cell": {"a": 10.874}, "sites": [["Zn", "4a", 0, 0, 0], ["Ta", "16e", 0.4009, 0.4009, 0.4009], ["Te", "16e", 0.1352, 0.1352, 0.1352], ["Se", "16e", 0.6308, 0.6308, 0.6308]], "relaxed_in": "r²SCAN+rVV10", "starting_structure": "a guess, made by putting other elements into another crystal's structure, and relaxing or resizing it with learned potentials"}, "values": {"filled_shells": {"Zn 3d": {"electrons_per_atom": 10.0, "centre_eV": -7.05, "lower_mark_eV": -7.2, "upper_mark_eV": -6.9}, "Ta 5d": {"electrons_per_atom": 3.9, "centre_eV": -2.54, "lower_mark_eV": null, "upper_mark_eV": -0.3}, "Te 5s": {"electrons_per_atom": 1.8, "centre_eV": -11.14, "lower_mark_eV": -12.0, "upper_mark_eV": -8.3}, "Te 5p": {"electrons_per_atom": 4.5, "centre_eV": -2.6, "lower_mark_eV": -5.3, "upper_mark_eV": -0.7}, "Se 4p": {"electrons_per_atom": 4.3, "centre_eV": -3.55, "lower_mark_eV": -5.3, "upper_mark_eV": -1.6}}, "shares_within_0.3_eV_of_the_valence_band_top_percent": {"Ta 5d": 73, "Te 5p": 14, "Se 4p": 10, "the rest": 3}, "shares_within_0.3_eV_of_the_conduction_band_bottom_percent": {"Ta 5d": 79, "Se 4p": 9, "Te 5p": 7, "the rest": 6}, "shares_of_the_highest_filled_state_percent": {"Te 5p": 61, "Ta 5d": 21, "Se 4p": 10, "Zn 3d": 1, "the rest": 7}, "shares_of_the_lowest_empty_state_percent": {"Ta 5d": 77, "Se 4p": 8, "Te 5p": 7, "the rest": 8}}, "ground_state": {"method": "r²SCAN+rVV10", "program": "our DFT code", "energy_above_hull_meV_per_atom": 0, "magnetic_order": "none"}, "notes_on_the_results": {"notes": ["Part of Ta 5d lies far down, among the s bands, which pull its lower mark down to −7.5 eV, so that isn't given as a value.", "The remaining notes are on the crystal's structure and ground state.", "In r²SCAN+rVV10, a gap as narrow as this crystal's is often half the real one, or less."]}, "run_times": {"this_property": ["Our DFT code, r²SCAN+rVV10 single point with density of states (13 atoms, 5×5×5 k-mesh, 9×9×9 k-mesh for the density of states): 27 s on 16 vCPUs (AMD EPYC)."]}}